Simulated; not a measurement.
{"material": "amorphous SiO₂/largely crystalline HfO₂ with an oxide layer of Nb", "family": "dipole layers between amorphous silica and largely crystalline hafnia", "design": {"dopant": "Nb", "codopant": null, "share": 50}, "added_cations_1e14_per_cm2": {"Nb": 7.26}, "method": "Learned potentials made this structure. NEP89 quenched the two films, and PET-MAD relaxed them, and then, with every mass set to 25 u, melted the middle of the stack at 5000 K, held it at 3200 K for 4.5 ps, cooled it to 1400 K in 9 ps and then to 100 K, and relaxed it. r²SCAN at 500 eV (PAW, Γ point, dipole correction) then relaxed it for up to 12 steps, towards 0.12 eV/Å. Atoms tagged 0 stayed where the potentials put them, and those tagged 2 moved as one body. The undoped stacks' and crystalline oxides' values were calculated beforehand in the DFT code, with the same PAW files. A threshold shift is the vacuum step of a blank, which is the same stack with a layer of HfO₂, less this stack's.", "check_against_measurements": "This method missed its check: for six elements, differences between mean shifts were 0.32 V off, where 0.25 was allowed and predicting no change gives 0.44. That supports a large change's direction, and not its size. The other quantities are unchecked. No measured shift was compared for Nb.", "limits": "There is no silicon channel, gate metal or fixed charge, and the layer was put at the interface by hand. The potentials have no explicit long-range electrostatics. PET-MAD's energies favour large dipoles more than r²SCAN's do, so it probably exaggerates differences between layers. The slab's free faces can set its gap. The melt's height is fixed by an assumed volume for each oxide, which the added thickness mostly repeats.", "note": "This is one small glass. Its step scatters from glass to glass by 0.6 to 1.2 V, depending on the layer, so only the mean of many is a prediction. A state's shares are as the DFT code divides it among the atoms, and another division would give other shares.", "zero_of_the_shifts": "The blank only adds HfO₂ to HfO₂, which should shift nothing, yet its vacuum step lies 0.26 ± 0.05 V from that of the stack with no layer, for an unknown cause. So the zero of these shifts is unsure by about that much, and those from the blank were mostly more negative than the measured ones. This layer's mean shift is negative from the blank and positive from the stack with no layer, so the calculation doesn't show which way it moves a threshold.", "threshold_shift_of_all_cells_V": {"mean": -0.194, "standard_error": 0.054, "cells": 128, "mean_from_the_stack_with_no_layer": 0.071}, "r2SCAN": {"vacuum_step_hafnia_less_silica_eV": -1.271, "slab_gap_eV": 3.187, "highest_filled_state_shares": {"O": 0.96, "Si": 0.0, "Hf": 0.04, "Nb": 0.01}, "lowest_empty_state_shares": {"O": 0.3, "Si": 0.0, "Hf": 0.01, "Nb": 0.69}, "threshold_shift_V": -0.125, "largest_force_left_eV_per_angstrom": 0.09, "dopants": {"Nb": {"effective_coordination_number": 4.97, "oxygen_bond_angstrom": 1.927, "share_of_its_oxygens_on_Si": 0.13, "share_of_its_oxygens_on_Hf": 0.57}}, "Si_O_Si_bridges": 46, "oxygens_on_one_Si": 4, "O_O_bonds": 0}, "structure_from_the_learned_potentials": {"cell_angstrom": [10.5, 10.5, 30.0], "elements": "O O Si O Si O O O O O Si Si O O O O O O O Si O O Si O O O O O Si O O O O Si O Si O Si O O Si O O O Si O O O Si O Si Si Si Si Si O O O O O O O O O Si Si Si Si O Si O Si O O O Hf O O O O O O O Hf Hf O O O O O Hf Hf O O O O O O Hf Hf O O Hf O Hf O O Hf Hf O Hf Hf O O Hf O Hf O O Hf O O O O O O Hf O Hf O O Hf O O O Hf O Hf Hf O O Hf Hf O O Nb Nb Nb Nb Nb O O O O O O Nb O O O O O O O Nb O O O O O Nb O", "tags": "1110110010000111110001001100101010111010100110110100000000110000011111112122121211122221112122111121111112211221122212222121222211221112112221121111111111111111111111111111", "positions_angstrom": [[1.891, 3.577, 12.06], [10.206, 4.712, 9.529], [2.327, 0.416, 9.453], [2.556, 7.418, 8.725], [2.374, 2.096, 11.725], [4.003, 2.129, 11.65], [2.048, 0.667, 7.898], [3.734, 3.728, 5.965], [1.571, 9.553, 9.87], [0.396, 8.59, 7.681], [4.088, 7.032, 8.375], [5.14, 9.681, 6.846], [4.251, 5.845, 7.288], [1.838, 1.013, 12.777], [0.726, 8.774, 16.521], [7.382, 1.711, 13.291], [0.094, 7.389, 9.848], [0.729, 5.794, 11.707], [7.866, 5.01, 7.576], [4.957, 4.532, 6.649], [5.914, 10.472, 8.048], [8.184, 0.02, 9.365], [1.022, 4.642, 8.539], [4.654, 8.32, 7.585], [6.225, 1.61, 10.251], [6.349, 8.838, 10.151], [7.579, 8.41, 7.877], [7.849, 2.363, 8.315], [8.621, 2.452, 12.513], [9.134, 9.117, 5.804], [10.032, 2.16, 13.231], [1.551, 3.405, 7.627], [7.147, 4.241, 9.954], [1.189, 8.236, 9.029], [7.108, 8.52, 12.652], [10.116, 6.024, 10.542], [4.708, 7.86, 11.949], [7.139, 3.821, 8.395], [3.442, 5.635, 11.809], [9.204, 5.132, 5.433], [2.069, 4.98, 11.302], [6.347, 9.361, 5.771], [3.873, 10.435, 6.173], [2.2, 4.869, 9.659], [5.877, 8.937, 11.685], [7.524, 7.031, 5.69], [6.112, 5.651, 11.857], [1.771, 1.686, 10.27], [2.306, 0.413, 6.315], [3.908, 0.285, 9.822], [7.704, 5.474, 6.027], [7.001, 9.549, 8.871], [0.225, 5.644, 5.82], [2.143, 3.384, 6.085], [7.676, 8.526, 6.251], [5.615, 3.677, 7.866], [6.231, 4.824, 5.621], [2.024, 1.841, 5.581], [4.845, 6.52, 9.698], [8.733, 1.954, 10.965], [0.423, 7.21, 5.364], [0.58, 5.734, 7.414], [1.295, 9.807, 5.649], [1.266, 4.502, 5.256], [0.193, 8.676, 6.089], [4.769, 6.373, 11.312], [7.499, 5.004, 11.329], [7.776, 1.537, 9.741], [8.599, 6.169, 11.051], [4.892, 1.01, 10.91], [5.342, 10.411, 12.018], [0.674, 1.186, 13.894], [9.156, 6.948, 22.909], [4.092, 3.293, 20.896], [7.407, 9.701, 24.683], [5.66, 8.412, 24.303], [3.886, 0.809, 21.031], [2.161, 4.429, 22.72], [7.191, 3.49, 20.428], [3.911, 2.018, 24.742], [6.86, 2.177, 16.811], [8.748, 1.648, 18.954], [3.346, 7.351, 16.58], [9.163, 3.17, 24.308], [0.408, 0.585, 23.209], [5.665, 4.42, 22.723], [0.412, 2.019, 24.736], [8.632, 4.299, 17.668], [0.448, 6.872, 21.172], [5.673, 5.913, 19.353], [9.158, 8.413, 24.302], [9.118, 7.711, 20.733], [3.904, 9.703, 24.677], [7.408, 7.261, 24.73], [5.231, 3.141, 18.691], [3.972, 8.674, 20.773], [6.458, 9.894, 14.953], [7.466, 6.288, 21.124], [7.408, 5.83, 23.203], [7.891, 10.251, 19.238], [7.166, 8.65, 20.305], [3.822, 6.098, 21.062], [5.626, 7.494, 20.647], [0.529, 3.156, 17.535], [2.293, 7.466, 20.667], [3.906, 7.263, 24.729], [3.909, 4.458, 24.675], [2.268, 2.202, 20.748], [9.208, 2.364, 17.059], [0.404, 9.704, 24.674], [3.907, 5.832, 23.203], [7.723, 5.183, 19.307], [7.458, 0.98, 21.1], [7.413, 2.017, 24.744], [3.909, 0.585, 23.215], [0.41, 4.459, 24.671], [3.871, 4.691, 19.454], [5.662, 9.671, 22.725], [2.159, 6.951, 22.905], [5.663, 3.167, 24.31], [2.162, 1.699, 22.921], [5.018, 1.935, 15.202], [5.658, 6.945, 22.913], [0.641, 6.1, 17.044], [2.156, 9.675, 22.719], [9.161, 4.424, 22.72], [2.162, 3.17, 24.305], [5.662, 1.696, 22.928], [3.8, 10.098, 19.179], [9.244, 6.527, 19.152], [9.159, 1.699, 22.924], [7.41, 0.582, 23.216], [0.372, 1.616, 21.156], [9.641, 4.174, 20.028], [0.047, 10.284, 14.357], [2.158, 8.415, 24.299], [7.09, 6.178, 17.35], [5.691, 2.048, 20.45], [0.408, 5.834, 23.198], [7.413, 4.457, 24.678], [9.153, 9.674, 22.723], [9.023, 2.46, 20.801], [0.424, 4.812, 18.609], [0.409, 7.263, 24.725], [5.704, 7.445, 15.539], [2.009, 1.405, 17.001], [5.215, 6.84, 17.275], [1.764, 7.533, 17.429], [6.76, 1.182, 15.004], [9.718, 9.83, 16.092], [1.968, 3.855, 19.634], [5.036, 8.243, 18.518], [1.461, 1.786, 15.187], [8.802, 8.446, 15.096], [8.645, 1.001, 15.593], [6.056, 4.395, 15.539], [7.796, 4.979, 15.824], [8.863, 3.594, 15.331], [9.551, 9.427, 19.932], [4.367, 5.099, 17.381], [8.168, 4.01, 12.414], [3.237, 2.846, 16.95], [8.322, 9.65, 17.408], [2.358, 1.152, 19.072], [5.102, 3.159, 16.724], [2.228, 6.195, 19.04], [0.123, 0.726, 17.181], [5.696, 0.438, 19.15], [2.092, 8.714, 19.039], [7.867, 6.213, 14.424], [7.16, 8.036, 14.467], [3.197, 0.001, 17.116]]}, "structure_after_r2SCAN": {"cell_angstrom": [10.5, 10.5, 30.0], "elements": "O O Si O Si O O O O O Si Si O O O O O O O Si O O Si O O O O O Si O O O O Si O Si O Si O O Si O O O Si O O O Si O Si Si Si Si Si O O O O O O O O O Si Si Si Si O Si O Si O O O Hf O O O O O O O Hf Hf O O O O O Hf Hf O O O O O O Hf Hf O O Hf O Hf O O Hf Hf O Hf Hf O O Hf O Hf O O Hf O O O O O O Hf O Hf O O Hf O O O Hf O Hf Hf O O Hf Hf O O Nb Nb Nb Nb Nb O O O O O O Nb O O O O O O O Nb O O O O O Nb O", "tags": "1110110010000111110001001100101010111010100110110100000000110000011111112122121211122221112122111121111112211221122212222121222211221112112221121111111111111111111111111111", "positions_angstrom": [[1.884, 3.602, 12.058], [10.2, 4.704, 9.523], [2.308, 0.419, 9.46], [2.556, 7.418, 8.725], [2.343, 2.106, 11.764], [3.968, 2.13, 11.66], [2.048, 0.667, 7.898], [3.734, 3.728, 5.965], [1.564, 9.55, 9.875], [0.396, 8.59, 7.681], [4.088, 7.032, 8.375], [5.14, 9.681, 6.846], [4.251, 5.845, 7.288], [1.791, 1.114, 12.894], [0.619, 9.009, 16.774], [7.349, 1.878, 13.403], [0.098, 7.384, 9.835], [0.701, 5.797, 11.697], [7.866, 5.01, 7.576], [4.957, 4.532, 6.649], [5.914, 10.472, 8.048], [8.173, 0.036, 9.375], [1.022, 4.642, 8.539], [4.654, 8.32, 7.585], [6.196, 1.631, 10.238], [6.38, 8.848, 10.179], [7.579, 8.41, 7.877], [7.849, 2.363, 8.315], [8.588, 2.538, 12.556], [9.134, 9.117, 5.804], [9.992, 2.288, 13.304], [1.551, 3.405, 7.627], [7.136, 4.248, 9.953], [1.189, 8.236, 9.029], [7.065, 8.632, 12.758], [10.101, 6.028, 10.522], [4.707, 7.891, 11.946], [7.139, 3.821, 8.395], [3.42, 5.679, 11.807], [9.204, 5.132, 5.433], [2.055, 5.002, 11.303], [6.347, 9.361, 5.771], [3.873, 10.435, 6.173], [2.193, 4.875, 9.662], [5.879, 8.971, 11.705], [7.524, 7.031, 5.69], [6.097, 5.676, 11.851], [1.734, 1.652, 10.324], [2.306, 0.413, 6.315], [3.891, 0.304, 9.81], [7.704, 5.474, 6.027], [7.001, 9.549, 8.871], [0.225, 5.644, 5.82], [2.143, 3.384, 6.085], [7.676, 8.526, 6.251], [5.615, 3.677, 7.866], [6.231, 4.824, 5.621], [2.024, 1.841, 5.581], [4.846, 6.535, 9.7], [8.673, 1.962, 11.027], [0.423, 7.21, 5.364], [0.58, 5.734, 7.414], [1.295, 9.807, 5.649], [1.266, 4.502, 5.256], [0.193, 8.676, 6.089], [4.757, 6.405, 11.312], [7.484, 5.052, 11.306], [7.758, 1.549, 9.759], [8.577, 6.212, 10.997], [4.865, 1.03, 10.9], [5.318, 10.44, 12.009], [0.643, 1.364, 14.019], [9.082, 7.318, 23.104], [4.018, 3.62, 21.092], [7.333, 10.071, 24.878], [5.586, 8.782, 24.498], [3.806, 1.138, 21.219], [2.087, 4.798, 22.914], [7.126, 3.809, 20.596], [3.837, 2.388, 24.936], [6.804, 2.456, 16.991], [8.708, 1.961, 19.137], [3.323, 7.67, 16.769], [9.089, 3.54, 24.502], [0.334, 0.954, 23.404], [5.591, 4.79, 22.917], [0.338, 2.388, 24.931], [8.697, 4.619, 17.838], [0.375, 7.226, 21.373], [5.602, 6.233, 19.535], [9.084, 8.783, 24.496], [9.042, 8.035, 20.922], [3.83, 10.073, 24.872], [7.334, 7.631, 24.924], [5.163, 3.449, 18.871], [3.905, 9.005, 20.969], [6.43, 10.154, 15.059], [7.396, 6.613, 21.301], [7.334, 6.199, 23.398], [7.83, 10.57, 19.431], [7.091, 8.988, 20.508], [3.758, 6.434, 21.256], [5.555, 7.821, 20.83], [0.515, 3.398, 17.666], [2.224, 7.793, 20.862], [3.832, 7.633, 24.924], [3.835, 4.828, 24.87], [2.196, 2.506, 20.909], [9.166, 2.637, 17.236], [0.33, 10.074, 24.868], [3.833, 6.202, 23.398], [7.685, 5.5, 19.478], [7.388, 1.319, 21.286], [7.339, 2.386, 24.939], [3.835, 0.954, 23.41], [0.336, 4.829, 24.865], [3.803, 5.011, 19.663], [5.588, 10.041, 22.919], [2.085, 7.321, 23.1], [5.589, 3.537, 24.504], [2.088, 2.069, 23.116], [5.016, 2.214, 15.356], [5.584, 7.315, 23.108], [0.648, 6.351, 17.211], [2.082, 10.044, 22.914], [9.087, 4.794, 22.914], [2.088, 3.54, 24.5], [5.588, 2.066, 23.123], [3.729, 10.414, 19.368], [9.17, 6.874, 19.336], [9.085, 2.069, 23.118], [7.336, 0.952, 23.411], [0.302, 1.94, 21.342], [9.587, 4.498, 20.213], [0.003, 10.496, 14.565], [2.084, 8.785, 24.493], [7.035, 6.379, 17.561], [5.617, 2.372, 20.637], [0.334, 6.204, 23.392], [7.339, 4.827, 24.872], [9.079, 10.044, 22.918], [8.955, 2.794, 20.988], [0.364, 5.06, 18.739], [0.335, 7.633, 24.92], [5.717, 7.705, 15.755], [1.948, 1.686, 17.142], [5.154, 7.114, 17.484], [1.737, 7.802, 17.629], [6.738, 1.45, 15.148], [9.646, 10.078, 16.281], [1.915, 4.14, 19.772], [4.986, 8.542, 18.708], [1.42, 2.013, 15.298], [8.74, 8.677, 15.28], [8.595, 1.267, 15.772], [5.982, 4.699, 15.728], [7.743, 5.257, 15.998], [8.744, 3.828, 15.499], [9.48, 9.759, 20.127], [4.278, 5.4, 17.583], [8.179, 4.099, 12.405], [3.214, 3.103, 17.062], [8.238, 9.957, 17.599], [2.294, 1.46, 19.235], [5.069, 3.442, 16.9], [2.158, 6.506, 19.251], [0.075, 0.989, 17.334], [5.612, 0.758, 19.344], [2.034, 9.011, 19.222], [7.824, 6.46, 14.592], [7.108, 8.298, 14.616], [3.124, 0.278, 17.29]]}, "run_times": ["melt and quench of 2 cells with the learned potential PET-MAD, 64 runs (172 atoms): 2,460 to 5,323 s each on 4 vCPUs (AMD EPYC, Intel Xeon).", "r²SCAN relaxation, 128 runs (172 atoms): 103 to 619 s each on 16 vCPUs (AMD EPYC, Intel Xeon).", "HSE06 single point, 4 runs (172 atoms): 422 to 573 s each on 16 vCPUs (AMD EPYC)."]}